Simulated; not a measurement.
{"formula": "Ta2Mo", "space_group": "P4/mmm", "property": "electric field gradients and quadrupole couplings", "method": {"name": "r²SCAN", "program": "dft", "known_error": "In our tests on 74 crystals, 83 quadrupole couplings of various elements lay typically 10% from the measured ones, and within 25% four times in five, though small ones can be far off."}, "notes": ["Spin–orbit coupling is left out, which can move the gradients at and beside Ta. In our tests it moved some heavy elements' by next to nothing, and Bi's in Bi₂Se₃ by over half."], "caution": "Some of these results are doubtful; see the notes after them.", "structure": {"cell": {"a": 3.229, "c": 9.851}, "sites": [["Ta", "1a", 0, 0, 0], ["Ta", "1d", 0.5, 0.5, 0.5], ["Ta", "2g", 0, 0, 0.3226], ["Mo", "2h", 0.5, 0.5, 0.1652]], "relaxed_in": "r²SCAN", "starting_structure": "a calculated one from the Alexandria database"}, "values": {"sites": null}, "ground_state": {"method": "r²SCAN", "program": "dft", "energy_above_hull_meV_per_atom": 19, "magnetic_order": "none"}, "notes_on_the_results": {"notes": ["The gradients are for atoms at rest. Vzz is the tensor's principal value of largest size, in 10²¹ V/m², and η its asymmetry. C_Q is the size of eQVzz/h, for ⁹⁵Mo, which has spin 5/2 and Q = −22 mb (Stone, IAEA, INDC(NDS)-0833, 2021). A site's number counts its element's sites in the structure's order. None is given as a value, since a gradient at Mo didn't settle.", "The gradient at Mo didn't settle, since its Vzz of about −0.17 changes by 0.16 on a coarser mesh of k-points.", "Vzz at other sites: Ta1 −4.83, Ta2 +1.07, Ta3 +4.64. Vzz at Ta2 is unsure, since it changes much with the k-points.", "At another element's site that isn't called unsure, a coarser mesh of k-points may change the gradient by up to a quarter, or by 0.04 × 10²¹ V/m² where it is small.", "The remaining notes are on the crystal's structure and ground state.", "The crystal lies 19 meV per atom above another structure of this formula, one from Alexandria in space group I4/mmm."]}, "run_times": {"this_property": ["r²SCAN single point with electric field gradients (6 atoms, 3,888 k-points): 11 s on 16 vCPUs (Intel Xeon).", "r²SCAN single point with electric field gradients (6 atoms, 1,800 k-points): 22 s on 4 vCPUs (Intel Xeon).", "Together these used 4.4 vCPU-minutes."]}}